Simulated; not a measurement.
{"formula": "Mg2PdBi", "space_group": "P4/mmm", "property": "Bader charges", "method": {"name": "r²SCAN, with Bader's analysis of the density", "program": "our DFT code", "known_error": "In our tests on over 100 crystals, our DFT code's and VASP's mean charges of an element differed by 0.01 e in the median, and by about 0.3 e at most, in perchlorates, where our DFT code's match a calculation with all the electrons."}, "notes": ["A Bader charge is not an oxidation state: in a salt it's usually smaller, and in an alloy it also counts how the atoms share the space.", "Our own script averages the atoms' charges, and gives any maximum of the density on a bond between two like atoms of a non-metal or metalloid to those atoms.", "Electrons between the atoms, as in an electride, count as an atom's unless the density has a maximum there.", "The values leave out spin–orbit coupling."], "values": {"mean_charges_e": {"Mg": 1.53, "Pd": -2.16, "Bi": -0.91}, "mean_basin_volumes_Å3": {"Mg": 6.9, "Pd": 32.7, "Bi": 37.8}}, "structure": {"cell": {"a": 3.295, "c": 7.767}, "sites": [["Mg", "2g", 0, 0, 0.1905], ["Pd", "1c", 0.5, 0.5, 0], ["Bi", "1d", 0.5, 0.5, 0.5]], "relaxed_in": "r²SCAN", "starting_structure": "a calculated one from the Alexandria database"}, "ground_state": {"method": "r²SCAN", "program": "our DFT code", "energy_above_hull_meV_per_atom": 112, "magnetic_order": "none"}, "run_times": {"this_property": ["Our DFT code, r²SCAN single point with Bader charges (4 atoms, 2,352 k-points): 18 s on 4 vCPUs (AMD EPYC)."]}}